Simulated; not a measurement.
{"formula": "BaAgAuF6", "space_group": "C2", "property": "refractive index and optical absorption", "method": {"name": "r²SCAN by independent particles, moved to HSE06's gap, without excitons, local fields, phonons or spin–orbit coupling", "program": "dft", "known_error": "In our tests on 54 crystals with direct gaps over 1.2 eV, it missed the refractive index measured below the gap by 3% on average, while Abbe numbers were about a quarter too high, and absorption near the edge was often only half the measured."}, "notes": ["Coordinates of k are in the reciprocal axes of the conventional cell.", "The remaining notes are on the crystal's structure and ground state.", "r²SCAN puts Cu's and Ag's filled d levels too high, so such a compound's gap is typically 1 to 2 eV too narrow, and can close."], "caution": "Some of these results are doubtful; see the notes after them.", "values": {"refractive_index_at_long_wavelengths": 1.87, "electronic_permittivity": 3.55, "refractive_index_at_589_nm": 2.46, "refractive_index_at_589_nm_by_polarisation": {"along b": 1.73, "nearly perpendicular to the ab plane": 2.07, "at 3° from a": 3.58}, "birefringence_at_long_wavelengths": 0.489, "birefringence_at_589_nm": 1.846, "abbe_number": null, "onset_of_direct_absorption_at_1_per_μm_eV": 2.01, "onset_above_band_gap_eV": 0.16, "onset_of_direct_absorption_at_10_per_μm_eV": 2.06, "direct_absorption_at_589_nm_per_μm": 13, "efficiency_of_an_ideal_solar_cell_0.5_μm_thick_by_direct_absorption_percent": 18.4}, "structure": {"cell": {"a": 8.049, "b": 5.783, "c": 7.74, "beta": 120.33}, "sites": [["Ag", "2a", 0, 0, 0], ["Ba", "2b", 0, 0.7014, 0.5], ["Au", "2a", 0, 0.5026, 0], ["F", "4c", 0.134, 0.9891, 0.3207], ["F", "4c", 0.1599, 0.5063, 0.8777], ["F", "4c", 0.2217, 0.5043, 0.2668]], "relaxed_in": "r²SCAN", "starting_structure": "a calculated one from the Alexandria database"}, "ground_state": {"method": "r²SCAN", "program": "dft", "energy_above_hull_meV_per_atom": 73, "magnetic_order": "none"}, "notes_on_the_results": {"notes": ["Every transition is moved up by 1.16 eV, which makes the least direct gap 2.01 eV, as in HSE06. The band gap in HSE06 is 1.85 eV, and without phonons nothing is absorbed between the two.", "The transition across r²SCAN's least direct gap, at a point near k = (0.67, 0, −0.43), is weak: its Kane energy 2|p|²/m is 0.10 eV, as a mean over polarisations. No transition at that point up to 3.0 eV higher has a mean Kane energy of 1 eV. But absorption is strong just above that gap, so the transition across the least direct gap doesn't describe the edge.", "The polarisations' onsets lie close together: their spread, from where one reaches 1 per μm to where all do, is 0.07 eV.", "Up to 9 eV, the mean ε₂, smoothed, has 6 peaks, of which the lowest in energy and the most prominent are 5.3 at 2.3 eV, 1.6 at 5.0 eV, 3.2 at 6.7 eV and 6.2 at 7.5 eV.", "Light of 589 nm lies above the direct gap, so the index there is the real part of a complex one, which we haven't tested and which can change fast with the wavelength. The mean index doesn't rise from 656 nm to 486, where it is 2.25 and 1.20, so it has no Abbe number.", "The mean indices, the absorption, its onsets and the efficiency are from n and k averaged over the three principal polarisations, whose permittivities are the eigenvalues of the complex tensor. The electronic permittivity is the mean of those eigenvalues in the static limit, and so needn't be the mean index squared. At 589 nm the three polarisations have indices of 1.73, 2.07 and 3.58, and coefficients 4πk/λ of 1.2, 10 and 27 per μm. Where the polarisations differ much, a real film or powder can be far from their mean, depending on its grains' size and orientation.", "Sunlight (AM1.5G) offers 18.3 mA/cm² above the band gap of 1.85 eV, of which a film 500 nm thick on a mirror, with no reflection at its front, absorbs 13.0 by direct transitions. With only the radiative loss of a perfect absorber with that gap, a film's efficiency would be 18.4%. That is as uncertain as the absorption near the edge.", "At photon energies where a polarisation has a negative ε₁ and an ε₂ under 0.05, it reflects light and hardly absorbs it, so its k counts as zero in the absorption, the onsets and the efficiency.", "The shift exceeds the gap that it corrects, so the strength of the absorption near the edge is uncertain. If p, d or f levels of Au form a band edge, spin–orbit coupling mixes them, which can brighten a weak or forbidden transition, though not one that parity forbids.", "Spin–orbit coupling, which is left out, widens the least direct gap by 0.06 eV, and may move the onsets by as much.", "The onsets share the error of HSE06's gap. In our one test on a compound with trivalent Cu, Ag or Au, the mixed-valent AgO, HSE06's gap was a few tenths of an eV narrower than the measured one. But that measurement is probably of its wider, direct gap, so the test may show no error. HSE06 often overstates other metals' gaps between d levels.", "The remaining notes are on the crystal's structure and ground state.", "The crystal's relaxation began in space group P1 with 9 atoms in the primitive cell, and ended within 0.03 Å of the higher symmetry of space group C2."]}, "run_times": {"this_property": ["HSE06 single point with band energies (9 atoms, 120 k-points, bands at 7 k-points): 65 s on 16 vCPUs (AMD EPYC).", "r²SCAN single point with independent-particle optics, 2 runs (9 atoms, 245 k-points): 23 s (1 k-point for the optics, 18 empty bands) and 3.0 min (37 empty bands) on 16 vCPUs (AMD EPYC).", "Together these used 72 vCPU-minutes."]}}